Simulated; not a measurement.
{"formula": "MgMoF6", "space_group": "P-31c", "property": "effective masses", "method": {"name": "r²SCAN+U without spin–orbit coupling or phonons, as the bare bands' conductivity masses, averaged over each edge's carriers at 300 K", "program": "The DFT code and BoltzTraP2 26.3.1"}, "notes": ["A carrier's mass is the harmonic mean over directions.", "The distance to the next band is the least at one k-point, among the states within 0.1 eV of the edge.", "The moments are held in their order, which a real crystal may have lost at 300 K. Another order, even of nearly the same energy, can halve or double a heavy mass.", "Values are capped at 50 mₑ. A heavier mass is only rough, and the interpolation's noise can make it far too light.", "These masses can depend strongly on the U, and with the same U two codes differed by a quarter in one of our tests. Real carriers in such a crystal may hop as small polarons, which are left out.", "Coordinates of k are in the reciprocal axes of the conventional cell.", "The remaining notes are on the crystal's structure and ground state.", "The gap in r²SCAN+U may be too narrow, but a U on Mo or W can also open a gap in a crystal that is really a metal.", "r²SCAN+U can choose the wrong magnetic order, or give one to a crystal that really has none."], "caution": "Some of these results are doubtful; see the notes after them.", "structure": {"cell": {"a": 4.968, "c": 9.491}, "sites": [["Mg", "2c", "1/3", "2/3", 0.25], ["Mo", "2b", 0, 0, 0], ["F", "12i", 0.0312, 0.3306, 0.1247]], "relaxed_in": "r²SCAN+U (U = 2.7 eV on Mo)", "starting_structure": "a calculated one from the Alexandria database"}, "values": {"electron_mass_mₑ": "over 50", "electron_masses_by_direction_mₑ": {"in the ab plane": "over 50", "along c": "over 50"}, "electron_density_of_states_mass_mₑ": 36, "effective_density_of_conduction_states_at_300_K_per_cm3": 5.4e+21, "conduction_bottom_at": "near k = (0.33, 0.33, 0.04)", "distance_to_the_next_conduction_band_of_its_spin_eV": 1.14, "hole_mass_mₑ": 42, "hole_masses_by_direction_mₑ": {"in the ab plane": 28, "along c": "over 50"}, "hole_density_of_states_mass_mₑ": 40, "effective_density_of_valence_states_at_300_K_per_cm3": 6.4e+21, "valence_top_at": "L", "distance_to_the_next_valence_band_of_its_spin_eV": 0.0}, "ground_state": {"method": "r²SCAN+U", "program": "dft", "energy_above_hull_meV_per_atom": 10, "magnetic_order": "antiferromagnetic", "kind_of_order_is_decided_in_this_method": false}, "notes_on_the_results": {"notes": ["The conduction band comes within 0.02 eV of its bottom at M too.", "Electrons, whose edge lies at a point near k = (0.33, 0.33, 0.04): 280 mₑ in the ab plane and 220 along c, with a harmonic mean of 250. Their band comes within 0.02 eV of that edge at M, where the gap counts as direct. Their density-of-states mass, with all bands and valleys, is 35.7 mₑ. At the edge's own wavevector, the next band of its spin lies 1.15 eV higher. Among the states within 0.1 eV of the edge, that vertical distance falls to about 1.14 eV.", "The valence band comes within 0.02 eV of its top at M too.", "Holes, whose edge lies at L: 28.1 mₑ in the ab plane and 2500 along c, with a harmonic mean of 41.9. Their band comes within 0.02 eV of that edge at M, where the gap counts as direct. Their density-of-states mass, with all bands and valleys, is 40.1 mₑ. At the edge's own wavevector, the next band of its spin lies 0.16 eV lower. Among the states within 0.1 eV of the edge, that vertical distance falls to zero.", "HSE06 puts the valence top at A, so the holes' masses may differ from these.", "The remaining notes are on the crystal's structure and ground state.", "The crystal lies 10 meV per atom above another structure of this formula, one from the Materials Project in space group R-3.", "The magnetic order is undecided, since the lowest states are too close to rank with confidence.", "The gap depends on the order: in r²SCAN+U and on the same k-points, another state, with a net moment of 2.0 μB per formula unit, has a gap that is 0.17 eV narrower."], "on_the_method": {"known_error": "We have no test on magnets or on bands as narrow as its electrons' and holes', whose masses depend strongly on the functional and the U, and whose real carriers often hop as small polarons."}}, "run_times": {"this_property": ["r²SCAN+U single point with band energies, 5 runs (16 atoms, 256 k-points, spin-polarised): from 10 s (bands at 2 k-points) to 26 s (bands at 320 k-points) on 16 vCPUs (AMD EPYC), summing to 89 s.", "BoltzTraP2, band interpolation and Boltzmann transport (16 atoms, 6 bands, 73 irreducible k-points): 5 s on 4 vCPUs (AMD EPYC).", "Together these used 24 vCPU-minutes."]}}